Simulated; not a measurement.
{"formula": "KSrCrO4", "space_group": "Pnma", "property": "magnetic ground state among collinear orders", "method": {"name": "r²SCAN+U (U = 1 eV on Cr)", "program": "dft", "known_error": "On oxides and halides with a U in our tests, it told rightly whether a magnet has a net moment or is an antiferromagnet in 158 of 184, missed measured ordered moments by 0.3 μB on average, and gave an order to 10 of 11 that really have none. Its competing phases and elements may have used any of our builds. Put on one zero, their energies agreed within 0.13 meV per atom in nine of ten, but about one magnetic run in fifty ended in another state."}, "notes": ["The moments are spins alone, and a site's is that within a sphere whose radius is about 0.4 of its atom's shortest bond."], "caution": "Some of these results are doubtful; see the notes after them.", "structure": {"cell": {"a": 7.418, "b": 5.746, "c": 9.977}, "sites": [["K", "4c", 0.1517, 0.25, 0.0801], ["Sr", "4c", 0.4973, 0.25, 0.8026], ["Cr", "4c", 0.2234, 0.25, 0.4173], ["O", "4c", 0.3111, 0.25, 0.5755], ["O", "4c", 0.4984, 0.25, 0.0637], ["O", "8d", 0.2091, 0.5102, 0.8309]], "relaxed_in": "r²SCAN+U (U = 1 eV on Cr)", "starting_structure": "a calculated one from the Materials Cloud three-dimensional crystals database, as copied in the data set Massive Atomic Diversity"}, "values": {"magnetic_order": "ferromagnetic", "kind_of_order_is_decided_in_this_method": false, "net_moment_μB_per_formula_unit": 1.0, "magnetisation_T": 0.11, "site_moments_μB": {"Cr": 0.76}, "list_of_orders": [{"order": "parallel spins", "energy_meV_per_magnetic_atom": 0}, {"order": "spins opposed in half of the Cr–Cr pairs at 4.69 Å, all at 4.99 Å and all at 5.75 Å", "energy_meV_per_magnetic_atom": 0.4}, {"order": "spins opposed in half of the Cr–Cr pairs at 4.69 Å, half at 4.99 Å and all at 5.75 Å", "energy_meV_per_magnetic_atom": 0.5}, {"order": "spins opposed in half of the Cr–Cr pairs at 4.69 Å, none at 4.99 Å and all at 5.75 Å", "energy_meV_per_magnetic_atom": 0.6}, {"order": "spins opposed in all of the Cr–Cr pairs at 4.69 Å, half at 4.99 Å and none at 5.75 Å", "energy_meV_per_magnetic_atom": 0.9}]}, "ground_state": {"method": "r²SCAN+U", "program": "dft", "energy_above_hull_meV_per_atom": 6}, "notes_on_the_results": {"notes": ["By their coarse meshes of k-points, the list's energies can be several meV off.", "The lowest orders that were compared lie within 1 meV per magnetic atom of each other, so in this method the crystal would order only below about 10 K, if at all, unless other pairs of spins couple more strongly.", "In a separate calculation of its elastic constants at 0 K, a strain lowered the structure's energy, so it came out mechanically unstable. These values are for it undistorted.", "The crystal lies 6 meV per atom above another structure of this formula, one built by analogy with a form of KSrVO₄, in space group P2_12_12_1.", "The magnetic order is undecided, since the lowest states are too close to rank with confidence. One of them has opposed spins and no net moment, and the values are for another.", "This is the lowest state found from 16 collinear starts. The list's distances and energies, per Cr, are from rougher runs with fewer k-points, on the structure relaxed from parallel spins. With the full k-points, and relaxed only where that promised a gain, the best other state lies 0.4 meV per Cr higher. The gap depends on the order: in r²SCAN+U and on the same k-points, another state, with opposed spins and no net moment, has a gap that is 0.31 eV wider. The list leaves out further states, from +0.8 up.", "The electrons with a U may settle in several states, and this is the lowest that a search found in this cell.", "In our tests on oxides of tetravalent or pentavalent Cr, so narrow a gap in r²SCAN with a U was typically a quarter of HSE06's. So it may be several times too narrow, though the only one that we could set against measurement was too wide."]}}